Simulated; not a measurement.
{"material": "amorphous ScTaO₄ on GaAs", "family": "amorphous insulators on silicon, germanium and other cubic channels", "design": {"channel": "GaAs", "host": "Sc", "guest": "Ta", "share": 0.5, "nitrogen": 0}, "what": "one periodic stack of amorphous ScTaO₄ and GaAs(001), with two interfaces", "formula": "Ga48Sc21Ta21As40O96", "method": "A stack is periodic, with two abrupt interfaces on GaAs(001), and has no native oxide, interlayer, hydrogen or fixed charge. Both of the channel's faces end in Ga. The insulator has just enough extra anions to take the electrons of the faces' cut bonds. The insulator was melted and quenched between the faces by the learned potential PET-MAD, with every mass set to 25 u, under restraints that keep the channel whole, its back bonds free of anions, the anions apart and the film unpolarised. Then r²SCAN relaxed it for up to about eight steps at one k-point, with the channel's inner planes held, and lined up the two sides by the potentials at their atoms. The insulator's edges are medians over 6 cells of the glass alone, which PET-MAD quenched and r²SCAN relaxed. They are from PBE0 with 1/ε∞ of exact exchange, in one snapshot of PET-MAD's zero-point and 300 K vibrations. The channel's edges are HSE06's at r²SCAN's lattice, with the valence edge raised as spin–orbit coupling raises r²SCAN's. The code is our DFT code, but for the channel's lattice and spin–orbit shift and the glass's ε∞, which are VASP's.", "check_against_measurements": {"summary": "This method failed its check, against internal photoemission from one group on 12 channels and photoemission from seven groups on silicon. Between channels, a change in the insulator's conduction edge over the channel's valence edge was 0.68 eV off (root mean square), where 0.5 was allowed and predicting no change gives 0.70. A change of insulator was 0.69 eV off for electrons, against 0.64, and 0.87 for holes, against 0.92. Without silica, both were about twice as far off as predicting no change. Against internal photoemission, the conduction edges of insulators other than silica lay 0.5 eV too low on silicon, on average, and 0.5 eV too high on germanium. Barriers for holes were 0.7 eV too high on average, and Al₂O₃'s and HfO₂'s on silicon 0.9 to 2.3 eV too high. Nine of the alloy channels weren't compared, SiGe among them. The channel's gap, which the barrier for electrons subtracts, is unchecked, as are the density, the permittivity and the bonds.", "properties": {}}, "caveats": ["The potential feels no long-range field, and it sets where the ions near the interface end up, and so the interface's dipole. Melting eight pairs again in r²SCAN moved their mean barriers by up to 0.7 eV, and the standard errors leave that out.", "A stack has a gap if r²SCAN gives it over 0.3 eV at its one k-point. The others are averaged in, and the mean is unsound if they are the majority.", "By our own rule, a cell is partly crystallised if its cations' strongest Bragg peak is over half a perfect crystal's. Glassy ones have 0.15 to 0.4 of it, and some lie between.", "The hybrid's gaps of these glasses can miss those of real films by about 2 eV either way. Silica's is 9.9 eV against a measured 8.9 (Afanas'ev and Stesmans, 2000)."], "this_stack": {"electron_barrier_ev": 1.427, "hole_barrier_ev": 3.089, "r2scan_gap_at_one_k_point_ev": 1.744}, "mean_of_all_stacks": {"electron_barrier_ev": 1.449, "hole_barrier_ev": 3.064, "percent_with_a_gap": 100.0}, "partly_crystallised": false, "strongest_bragg_peak_of_the_cations": 0.219, "mean_atom_of_the_channel_faces": {"bonds_to_insulator_anions": 2.125, "bonds_to_insulator_cations": 0.0, "bonds_along_the_face": 0.0, "share_with_under_four_bonds": 0.125}, "largest_force_left_ev_angstrom": 0.065, "quench_ps": 14.7, "structure_from_learned_potential": {"lattice_angstrom": [[11.336, 0.0, 0.0], [0.0, 11.336, 0.0], [0.0, 0.0, 32.175]], "sites_fractional": [["Ga", 0.0169, 0.0212, 0.4447], ["Ga", 0.2297, 0.2126, 0.4379], ["Ga", 0.0129, 0.4943, 0.4368], ["Ga", 0.2127, 0.7066, 0.4444], ["Ga", 0.5223, 0.0248, 0.4372], ["Ga", 0.7892, 0.2903, 0.4486], ["Ga", 0.5288, 0.5317, 0.4451], ["Ga", 0.7451, 0.7307, 0.4399], ["As", 0.1311, 0.3648, 0.3942], ["As", 0.3733, 0.1159, 0.3934], ["As", 0.117, 0.8656, 0.4013], ["As", 0.3768, 0.6262, 0.4007], ["As", 0.6319, 0.3799, 0.4023], ["As", 0.8764, 0.1336, 0.4013], ["As", 0.6374, 0.8796, 0.398], ["As", 0.8817, 0.6226, 0.3962], ["Ga", 0.9979, 0.248, 0.3524], ["Ga", 0.2445, 0.99, 0.3532], ["Ga", 0.9995, 0.7526, 0.3523], ["Ga", 0.2546, 0.4995, 0.3536], ["Ga", 0.501, 0.2516, 0.354], ["Ga", 0.7563, 0.0061, 0.3537], ["Ga", 0.5016, 0.7545, 0.3545], ["Ga", 0.75, 0.4992, 0.3533], ["As", 0.125, 0.125, 0.3083], ["As", 0.375, 0.375, 0.3083], ["As", 0.125, 0.625, 0.3083], ["As", 0.375, 0.875, 0.3083], ["As", 0.625, 0.125, 0.3083], ["As", 0.875, 0.375, 0.3083], ["As", 0.625, 0.625, 0.3083], ["As", 0.875, 0.875, 0.3083], ["Ga", 0.0, 0.0, 0.2643], ["Ga", 0.25, 0.25, 0.2643], ["Ga", 0.0, 0.5, 0.2643], ["Ga", 0.25, 0.75, 0.2643], ["Ga", 0.5, 0.0, 0.2643], ["Ga", 0.75, 0.25, 0.2643], ["Ga", 0.5, 0.5, 0.2643], ["Ga", 0.75, 0.75, 0.2643], ["As", 0.125, 0.375, 0.2202], ["As", 0.375, 0.125, 0.2202], ["As", 0.125, 0.875, 0.2202], ["As", 0.375, 0.625, 0.2202], ["As", 0.625, 0.375, 0.2202], ["As", 0.875, 0.125, 0.2202], ["As", 0.625, 0.875, 0.2202], ["As", 0.875, 0.625, 0.2202], ["Ga", 0.0, 0.25, 0.1762], ["Ga", 0.25, 0.0, 0.1762], ["Ga", 0.0, 0.75, 0.1762], ["Ga", 0.25, 0.5, 0.1762], ["Ga", 0.5, 0.25, 0.1762], ["Ga", 0.75, 0.0, 0.1762], ["Ga", 0.5, 0.75, 0.1762], ["Ga", 0.75, 0.5, 0.1762], ["As", 0.125, 0.125, 0.1321], ["As", 0.375, 0.375, 0.1321], ["As", 0.125, 0.625, 0.1321], ["As", 0.375, 0.875, 0.1321], ["As", 0.625, 0.125, 0.1321], ["As", 0.875, 0.375, 0.1321], ["As", 0.625, 0.625, 0.1321], ["As", 0.875, 0.875, 0.1321], ["Ga", 0.0024, 0.9991, 0.0875], ["Ga", 0.2501, 0.2535, 0.0884], ["Ga", 0.9952, 0.5018, 0.085], ["Ga", 0.252, 0.7476, 0.0881], ["Ga", 0.5072, 0.0008, 0.0852], ["Ga", 0.753, 0.2487, 0.0886], ["Ga", 0.4918, 0.5079, 0.0865], ["Ga", 0.7468, 0.7525, 0.0884], ["As", 0.1277, 0.3712, 0.0428], ["As", 0.3838, 0.1387, 0.0417], ["As", 0.1235, 0.8661, 0.0446], ["As", 0.3784, 0.6406, 0.0405], ["As", 0.6363, 0.3878, 0.0445], ["As", 0.891, 0.142, 0.0443], ["As", 0.631, 0.8728, 0.039], ["As", 0.8656, 0.6395, 0.0409], ["Ga", 0.0322, 0.2416, 0.9884], ["Ga", 0.2563, 0.9978, 0.0079], ["Ga", 0.9941, 0.7558, 0.9914], ["Ga", 0.2221, 0.5298, 0.003], ["Ga", 0.4941, 0.2915, 0.0023], ["Ga", 0.8076, 0.9749, 0.0101], ["Ga", 0.5081, 0.7725, 0.9819], ["Ga", 0.7198, 0.5366, 0.9954], ["O", 0.1194, 0.9435, 0.6169], ["O", 0.7257, 0.8466, 0.5623], ["Sc", 0.646, 0.5134, 0.7372], ["O", 0.3132, 0.4035, 0.7662], ["O", 0.7887, 0.6504, 0.7425], ["Sc", 0.1077, 0.1681, 0.7057], ["O", 0.451, 0.412, 0.6206], ["O", 0.9636, 0.947, 0.8874], ["O", 0.5153, 0.29, 0.5537], ["O", 0.1316, 0.1144, 0.4643], ["Sc", 0.4836, 0.2774, 0.492], ["Ta", 0.0862, 0.5729, 0.8272], ["Sc", 0.0547, 0.1128, 0.5983], ["O", 0.6997, 0.0707, 0.728], ["O", 0.4044, 0.7146, 0.9354], ["Ta", 0.4481, 0.533, 0.9368], ["O", 0.0401, 0.8308, 0.6858], ["Ta", 0.3158, 0.8718, 0.9243], ["Ta", 0.0309, 0.56, 0.6445], ["Sc", 0.4703, 0.7968, 0.6775], ["O", 0.639, 0.5662, 0.5682], ["Ta", 0.0305, 0.0568, 0.8408], ["O", 0.155, 0.8835, 0.9358], ["Sc", 0.764, 0.5176, 0.6113], ["Sc", 0.4183, 0.0548, 0.8609], ["Ta", 0.3703, 0.3228, 0.7171], ["O", 0.5452, 0.7476, 0.8632], ["Ta", 0.2422, 0.2909, 0.8093], ["O", 0.1788, 0.641, 0.7833], ["O", 0.8957, 0.6595, 0.6293], ["O", 0.3367, 0.4888, 0.6924], ["O", 0.4582, 0.1632, 0.7145], ["O", 0.477, 0.9465, 0.7181], ["Sc", 0.3367, 0.6075, 0.7431], ["O", 0.8042, 0.7637, 0.4938], ["O", 0.1407, 0.5675, 0.4658], ["O", 0.7104, 0.1384, 0.6483], ["O", 0.57, 0.1578, 0.4631], ["Sc", 0.2138, 0.8394, 0.6657], ["O", 0.9327, 0.2387, 0.5786], ["O", 0.0362, 0.3274, 0.7241], ["O", 0.6156, 0.8436, 0.9419], ["O", 0.942, 0.9679, 0.4931], ["Ta", 0.5861, 0.0675, 0.6884], ["O", 0.0031, 0.1643, 0.6534], ["O", 0.3661, 0.0264, 0.9206], ["Ta", 0.3522, 0.0289, 0.7472], ["Ta", 0.9413, 0.4519, 0.7358], ["Sc", 0.2211, 0.4317, 0.5052], ["O", 0.1407, 0.0955, 0.9802], ["O", 0.5264, 0.3864, 0.7079], ["O", 0.9046, 0.4081, 0.4672], ["O", 0.5845, 0.0022, 0.8696], ["O", 0.3112, 0.2951, 0.4789], ["Ta", 0.9129, 0.3483, 0.5311], ["Sc", 0.2716, 0.3487, 0.6137], ["O", 0.3486, 0.2272, 0.8441], ["Ta", 0.0327, 0.0277, 0.9369], ["O", 0.4916, 0.3775, 0.9549], ["Ta", 0.8773, 0.8692, 0.5327], ["O", 0.0367, 0.3729, 0.9528], ["O", 0.8814, 0.0831, 0.8202], ["O", 0.4846, 0.4595, 0.4948], ["Sc", 0.479, 0.4781, 0.5595], ["O", 0.4191, 0.044, 0.7979], ["O", 0.0759, 0.3557, 0.5199], ["O", 0.26, 0.8977, 0.7665], ["O", 0.4638, 0.9236, 0.4777], ["O", 0.9839, 0.7741, 0.5608], ["O", 0.9958, 0.0653, 0.7406], ["O", 0.5111, 0.6345, 0.7159], ["O", 0.1344, 0.4518, 0.6235], ["O", 0.1808, 0.4322, 0.834], ["O", 0.9477, 0.696, 0.8209], ["O", 0.999, 0.5346, 0.8817], ["O", 0.9115, 0.9749, 0.5845], ["O", 0.7228, 0.8843, 0.7925], ["O", 0.5354, 0.4896, 0.7868], ["O", 0.9457, 0.7043, 0.9378], ["Sc", 0.8841, 0.751, 0.7006], ["O", 0.9085, 0.8448, 0.7529], ["O", 0.2079, 0.0113, 0.703], ["Ta", 0.6034, 0.2137, 0.5969], ["O", 0.6086, 0.9245, 0.6561], ["O", 0.8191, 0.4951, 0.9524], ["O", 0.6839, 0.6333, 0.8147], ["O", 0.7142, 0.3378, 0.6075], ["O", 0.6681, 0.0904, 0.5701], ["O", 0.2503, 0.7811, 0.4939], ["O", 0.7909, 0.7966, 0.8653], ["Sc", 0.8615, 0.2649, 0.6378], ["O", 0.0893, 0.9241, 0.8137], ["Ta", 0.4921, 0.5283, 0.6631], ["O", 0.1081, 0.1087, 0.8917], ["Ta", 0.9891, 0.8339, 0.6196], ["O", 0.7819, 0.2672, 0.5055], ["O", 0.2196, 0.1797, 0.5972], ["O", 0.3654, 0.8857, 0.9839], ["Ta", 0.5202, 0.6021, 0.8284], ["O", 0.3081, 0.7404, 0.703], ["O", 0.2645, 0.2746, 0.6751], ["Sc", 0.7339, 0.9654, 0.6124], ["O", 0.6282, 0.645, 0.4677], ["O", 0.9275, 0.9168, 0.9764], ["O", 0.8457, 0.8677, 0.6508], ["O", 0.3039, 0.4476, 0.558], ["O", 0.8724, 0.4813, 0.5594], ["O", 0.788, 0.4019, 0.7331], ["O", 0.268, 0.1936, 0.7535], ["Ta", 0.7997, 0.7417, 0.7963], ["Sc", 0.0816, 0.9178, 0.7446], ["Sc", 0.2477, 0.7939, 0.8184], ["Ta", 0.3804, 0.8511, 0.5184], ["O", 0.0855, 0.6003, 0.9813], ["O", 0.6617, 0.5332, 0.6642], ["O", 0.2947, 0.504, 0.9514], ["O", 0.4651, 0.6652, 0.6337], ["O", 0.3464, 0.9699, 0.556], ["O", 0.476, 0.7295, 0.5377], ["O", 0.9747, 0.4858, 0.7903], ["O", 0.0084, 0.5869, 0.7032], ["O", 0.333, 0.8811, 0.8635], ["O", 0.3963, 0.6817, 0.8017], ["Sc", 0.9679, 0.7691, 0.8813], ["O", 0.1106, 0.1897, 0.8145], ["O", 0.4722, 0.5196, 0.8785], ["O", 0.9052, 0.4354, 0.6486], ["O", 0.9349, 0.1509, 0.9509], ["O", 0.142, 0.7063, 0.8606], ["O", 0.3617, 0.9001, 0.6421], ["O", 0.4841, 0.138, 0.6305], ["Sc", 0.8281, 0.0127, 0.7664], ["Ta", 0.9774, 0.5212, 0.9393], ["Sc", 0.6487, 0.7009, 0.5304], ["O", 0.1163, 0.7034, 0.6281], ["Ta", 0.6444, 0.8568, 0.8854], ["Sc", 0.3354, 0.0447, 0.6106], ["O", 0.5794, 0.6024, 0.9709]]}, "structure_after_r2scan": {"lattice_angstrom": [[11.336, 0.0, 0.0], [0.0, 11.336, 0.0], [0.0, 0.0, 32.175]], "sites_fractional": [["Ga", 0.0138, 0.0159, 0.4438], ["Ga", 0.2237, 0.2096, 0.437], ["Ga", 0.0057, 0.4874, 0.437], ["Ga", 0.2051, 0.7002, 0.4441], ["Ga", 0.518, 0.0211, 0.4354], ["Ga", 0.7789, 0.2811, 0.4481], ["Ga", 0.5209, 0.5242, 0.4444], ["Ga", 0.7374, 0.7241, 0.4377], ["As", 0.1268, 0.3623, 0.394], ["As", 0.37, 0.1156, 0.3926], ["As", 0.1151, 0.8619, 0.401], ["As", 0.3713, 0.6232, 0.4009], ["As", 0.6285, 0.3767, 0.4014], ["As", 0.8733, 0.1301, 0.4011], ["As", 0.6345, 0.8764, 0.3971], ["As", 0.8791, 0.619, 0.3959], ["Ga", 0.9949, 0.245, 0.3521], ["Ga", 0.2421, 0.9877, 0.3528], ["Ga", 0.9974, 0.7499, 0.352], ["Ga", 0.2518, 0.497, 0.3534], ["Ga", 0.4995, 0.2506, 0.3538], ["Ga", 0.755, 0.0041, 0.3532], ["Ga", 0.4982, 0.7516, 0.3545], ["Ga", 0.748, 0.4968, 0.3528], ["As", 0.125, 0.125, 0.3083], ["As", 0.375, 0.375, 0.3083], ["As", 0.125, 0.625, 0.3083], ["As", 0.375, 0.875, 0.3083], ["As", 0.625, 0.125, 0.3083], ["As", 0.875, 0.375, 0.3083], ["As", 0.625, 0.625, 0.3083], ["As", 0.875, 0.875, 0.3083], ["Ga", 0.0, 0.0, 0.2643], ["Ga", 0.25, 0.25, 0.2643], ["Ga", 0.0, 0.5, 0.2643], ["Ga", 0.25, 0.75, 0.2643], ["Ga", 0.5, 0.0, 0.2643], ["Ga", 0.75, 0.25, 0.2643], ["Ga", 0.5, 0.5, 0.2643], ["Ga", 0.75, 0.75, 0.2643], ["As", 0.125, 0.375, 0.2202], ["As", 0.375, 0.125, 0.2202], ["As", 0.125, 0.875, 0.2202], ["As", 0.375, 0.625, 0.2202], ["As", 0.625, 0.375, 0.2202], ["As", 0.875, 0.125, 0.2202], ["As", 0.625, 0.875, 0.2202], ["As", 0.875, 0.625, 0.2202], ["Ga", 0.0, 0.25, 0.1762], ["Ga", 0.25, 0.0, 0.1762], ["Ga", 0.0, 0.75, 0.1762], ["Ga", 0.25, 0.5, 0.1762], ["Ga", 0.5, 0.25, 0.1762], ["Ga", 0.75, 0.0, 0.1762], ["Ga", 0.5, 0.75, 0.1762], ["Ga", 0.75, 0.5, 0.1762], ["As", 0.125, 0.125, 0.1321], ["As", 0.375, 0.375, 0.1321], ["As", 0.125, 0.625, 0.1321], ["As", 0.375, 0.875, 0.1321], ["As", 0.625, 0.125, 0.1321], ["As", 0.875, 0.375, 0.1321], ["As", 0.625, 0.625, 0.1321], ["As", 0.875, 0.875, 0.1321], ["Ga", 0.0026, 0.9981, 0.0875], ["Ga", 0.2488, 0.2543, 0.0884], ["Ga", 0.9952, 0.5008, 0.0851], ["Ga", 0.2514, 0.7483, 0.0876], ["Ga", 0.505, 0.0013, 0.0854], ["Ga", 0.7533, 0.2484, 0.0887], ["Ga", 0.4908, 0.5084, 0.0866], ["Ga", 0.7456, 0.7534, 0.0879], ["As", 0.1242, 0.3685, 0.0422], ["As", 0.3803, 0.1374, 0.042], ["As", 0.1211, 0.8645, 0.0436], ["As", 0.3774, 0.6398, 0.0401], ["As", 0.6358, 0.3877, 0.0455], ["As", 0.8907, 0.1406, 0.0441], ["As", 0.6285, 0.874, 0.0379], ["As", 0.8644, 0.6367, 0.0415], ["Ga", 0.0307, 0.2348, 0.9874], ["Ga", 0.2535, 0.9975, 0.0067], ["Ga", 0.9899, 0.7502, 0.9907], ["Ga", 0.2187, 0.5282, 0.0033], ["Ga", 0.4921, 0.2908, 0.0045], ["Ga", 0.8057, 0.9746, 0.0098], ["Ga", 0.5115, 0.7735, 0.9801], ["Ga", 0.7165, 0.5357, 0.9962], ["O", 0.1062, 0.9282, 0.6156], ["O", 0.7157, 0.8352, 0.5597], ["Sc", 0.6297, 0.501, 0.743], ["O", 0.2928, 0.3883, 0.7642], ["O", 0.7828, 0.6323, 0.7389], ["Sc", 0.0896, 0.1533, 0.7032], ["O", 0.444, 0.3916, 0.6206], ["O", 0.956, 0.9311, 0.8873], ["O", 0.5026, 0.2754, 0.5515], ["O", 0.1275, 0.1098, 0.4637], ["Sc", 0.478, 0.2704, 0.4892], ["Ta", 0.0717, 0.558, 0.8245], ["Sc", 0.0403, 0.0985, 0.5956], ["O", 0.6827, 0.0553, 0.7257], ["O", 0.404, 0.7146, 0.9353], ["Ta", 0.4445, 0.5334, 0.9379], ["O", 0.0279, 0.8142, 0.6844], ["Ta", 0.3123, 0.8685, 0.9237], ["Ta", 0.0163, 0.541, 0.6419], ["Sc", 0.4569, 0.7783, 0.676], ["O", 0.6276, 0.556, 0.5674], ["Ta", 0.0156, 0.0399, 0.8393], ["O", 0.1533, 0.8809, 0.9369], ["Sc", 0.7494, 0.5036, 0.61], ["Sc", 0.4074, 0.0442, 0.8573], ["Ta", 0.3538, 0.3065, 0.7159], ["O", 0.5397, 0.7354, 0.8598], ["Ta", 0.2239, 0.2755, 0.8072], ["O", 0.1653, 0.6251, 0.7812], ["O", 0.8811, 0.6458, 0.629], ["O", 0.3239, 0.4712, 0.6912], ["O", 0.4415, 0.146, 0.7118], ["O", 0.4617, 0.93, 0.7157], ["Sc", 0.319, 0.5892, 0.7417], ["O", 0.7969, 0.7552, 0.4914], ["O", 0.1338, 0.5612, 0.466], ["O", 0.6939, 0.1229, 0.6461], ["O", 0.5711, 0.1519, 0.4618], ["Sc", 0.1999, 0.8134, 0.6626], ["O", 0.9213, 0.2263, 0.5769], ["O", 0.0144, 0.3099, 0.7217], ["O", 0.6138, 0.8402, 0.9369], ["O", 0.9379, 0.9602, 0.4921], ["Ta", 0.5697, 0.0508, 0.6858], ["O", 0.9875, 0.1475, 0.6509], ["O", 0.363, 0.0222, 0.9172], ["Ta", 0.3342, 0.0117, 0.7436], ["Ta", 0.9224, 0.4371, 0.7329], ["Sc", 0.2134, 0.4257, 0.5046], ["O", 0.1371, 0.0922, 0.978], ["O", 0.5118, 0.3715, 0.7096], ["O", 0.8973, 0.3994, 0.4669], ["O", 0.5746, 0.9912, 0.8639], ["O", 0.3052, 0.2913, 0.4782], ["Ta", 0.9056, 0.3401, 0.53], ["Sc", 0.2604, 0.3322, 0.6119], ["O", 0.3334, 0.2137, 0.841], ["Ta", 0.0257, 0.0186, 0.9362], ["O", 0.4865, 0.3804, 0.9581], ["Ta", 0.8679, 0.8606, 0.53], ["O", 0.0332, 0.3667, 0.9519], ["O", 0.8656, 0.0638, 0.8191], ["O", 0.4818, 0.4519, 0.4947], ["Sc", 0.4716, 0.4615, 0.5592], ["O", 0.3975, 0.0242, 0.7949], ["O", 0.0689, 0.3479, 0.5199], ["O", 0.2429, 0.8782, 0.7628], ["O", 0.4509, 0.9202, 0.4741], ["O", 0.9705, 0.7616, 0.5589], ["O", 0.9781, 0.0496, 0.738], ["O", 0.4983, 0.6151, 0.7167], ["O", 0.1215, 0.4331, 0.622], ["O", 0.164, 0.4169, 0.8328], ["O", 0.9337, 0.6778, 0.8172], ["O", 0.9867, 0.5295, 0.8807], ["O", 0.8983, 0.9627, 0.583], ["O", 0.7075, 0.8706, 0.79], ["O", 0.5159, 0.463, 0.7906], ["O", 0.942, 0.6984, 0.9368], ["Sc", 0.8723, 0.733, 0.697], ["O", 0.8925, 0.8293, 0.7505], ["O", 0.192, 0.9984, 0.7009], ["Ta", 0.5883, 0.1982, 0.595], ["O", 0.5943, 0.9072, 0.6538], ["O", 0.8168, 0.4896, 0.954], ["O", 0.6608, 0.6201, 0.8034], ["O", 0.7001, 0.3222, 0.6054], ["O", 0.6522, 0.0746, 0.5681], ["O", 0.2407, 0.7741, 0.4937], ["O", 0.7817, 0.78, 0.8597], ["Sc", 0.8469, 0.2489, 0.6352], ["O", 0.0754, 0.9089, 0.8116], ["Ta", 0.4841, 0.5076, 0.6636], ["O", 0.0942, 0.0975, 0.8892], ["Ta", 0.9756, 0.8196, 0.6168], ["O", 0.7735, 0.2598, 0.5051], ["O", 0.2051, 0.1649, 0.5961], ["O", 0.365, 0.8891, 0.9825], ["Ta", 0.5041, 0.5883, 0.8274], ["O", 0.295, 0.7205, 0.7011], ["O", 0.2495, 0.2592, 0.6735], ["Sc", 0.7192, 0.9498, 0.6099], ["O", 0.6221, 0.6369, 0.4655], ["O", 0.9227, 0.9104, 0.9765], ["O", 0.8342, 0.8544, 0.6484], ["O", 0.2965, 0.4353, 0.558], ["O", 0.8665, 0.4698, 0.5606], ["O", 0.769, 0.3885, 0.7354], ["O", 0.2536, 0.1784, 0.7518], ["Ta", 0.7882, 0.7293, 0.7923], ["Sc", 0.066, 0.9025, 0.7418], ["Sc", 0.2358, 0.7821, 0.8167], ["Ta", 0.3724, 0.8468, 0.5157], ["O", 0.0798, 0.5946, 0.9812], ["O", 0.6511, 0.5149, 0.6629], ["O", 0.2901, 0.5072, 0.9513], ["O", 0.4528, 0.6441, 0.6343], ["O", 0.3394, 0.9617, 0.5549], ["O", 0.4711, 0.7282, 0.5349], ["O", 0.9645, 0.4694, 0.7869], ["O", 0.9997, 0.5692, 0.7004], ["O", 0.3208, 0.8695, 0.8624], ["O", 0.3808, 0.6651, 0.8005], ["Sc", 0.9569, 0.7522, 0.8785], ["O", 0.0935, 0.1732, 0.8118], ["O", 0.466, 0.5142, 0.8798], ["O", 0.8896, 0.419, 0.6486], ["O", 0.9295, 0.1422, 0.9509], ["O", 0.1287, 0.6948, 0.8573], ["O", 0.3465, 0.8807, 0.6409], ["O", 0.4684, 0.1211, 0.6285], ["Sc", 0.8123, 0.9995, 0.7642], ["Ta", 0.9731, 0.5152, 0.9391], ["Sc", 0.64, 0.6898, 0.5281], ["O", 0.1011, 0.6869, 0.6259], ["Ta", 0.6378, 0.8484, 0.8802], ["Sc", 0.3179, 0.0275, 0.6099], ["O", 0.5795, 0.6044, 0.9708]]}, "definitions": "The barrier for holes is the channel's valence edge less the insulator's, and that for electrons is the insulator's conduction edge less the channel's. By our own rule, the glass's valence edge passes over one filled level for every 20 anions, which in oxides usually puts it 0.2 to 0.7 eV under the highest, and with nitrogen can put it further. Its conduction edge passes over up to as many empty levels that are spread over fewer than ten atoms.", "run_times": ["r²SCAN and HSE06 on the channel's crystal in our DFT code (8 atoms): 46 s on 16 vCPUs (Intel Xeon).", "melt, quench and vibrations of the glass with PET-MAD, 6 runs (102 atoms): 1,487 to 1,581 s each on 4 vCPUs (AMD EPYC).", "r²SCAN relaxation of the glass in our DFT code, 6 runs (102 atoms): 207 to 460 s each on 16 vCPUs (AMD EPYC).", "levels of the glass in our DFT code, once with HSE06 and twice with dielectric-dependent PBE0, 6 runs (102 atoms): 228 to 411 s each on 16 vCPUs (AMD EPYC).", "melt and quench of the insulator on the channel with PET-MAD, 10 runs (226 atoms): 925 to 1,587 s each on 16 vCPUs (AMD EPYC, Intel Xeon).", "r²SCAN relaxation of the stack in our DFT code, 10 runs (226 atoms): 257 to 800 s each on 16 vCPUs (AMD EPYC, Intel Xeon)."]}